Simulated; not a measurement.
{"formula": "Na3Sn2ClF6", "space_group": "R-3c", "property": "relaxed structure and ground state", "method": {"name": "MS2", "program": "VASP 6.6.1", "in_general": "The crystal is relaxed with density functional theory in VASP, a plane-wave PAW code, using MS2, a meta-GGA functional, with spin. DFT starts from a learned potential's guess (PET-MAD or PET-OMat) where that lies near the starting structure, and from the starting structure too where the guess goes far. A few collinear magnetic orders are tried wherever a moment survives, and the relaxation keeps the starting symmetry unless such an order lowers it. All this is at 0 K, for perfectly ordered crystals, without zero-point energy, spin–orbit coupling, a Hubbard U or long-range dispersion forces. VASP gives the energies, forces and stresses, and our own optimiser moves the atoms and the cell, with the stress corrected for the finite cutoff. In our tests, runs on one structure settled in states up to 0.17 eV per atom apart, and volumes were up to 8% too small."}, "values": {"volume_Å3_per_atom": 16.83, "density_g_per_cm3": 3.75, "formation_energy_eV_per_atom": -2.341, "band_gap_eV": 3.39, "least_direct_gap_eV": 3.61, "magnetic_order": "none"}, "structure": {"cell": {"a": 5.719, "c": 42.769}, "sites": [["Na", "6b", 0, 0, 0], ["Na", "12c", 0, 0, 0.1846], ["Sn", "12c", 0, 0, 0.1076], ["Cl", "6a", 0, 0, 0.25], ["F", "36f", 0.0429, 0.4174, 0.3066]], "relaxed_in": "MS2", "starting_structure": "a calculated one from the Materials Cloud three-dimensional crystals database, as copied in the data set Massive Atomic Diversity", "before_relaxation": {"space_group": "R-3c", "cell": {"a": 5.726, "c": 43.025}, "sites": [["Na", "6b", 0, 0, 0], ["Na", "12c", 0, 0, 0.1845], ["Sn", "12c", 0, 0, 0.1072], ["Cl", "6a", 0, 0, 0.25], ["F", "36f", 0.0418, 0.4178, 0.3062]]}}, "notes_on_the_results": {"notes": ["Relaxed Na₃Sn₂ClF₆: space group R-3c, 24 atoms in the primitive cell, 16.83 Å³ per atom, 3.75 g/cm³", "Neighbours: Na1 has 6 F at 2.27 Å [NaF₆ octahedron, angles 83 to 97°]. Na2 has 6 F (3 at 2.31 and 3 at 2.46 Å) and 1 Cl at 2.80 Å. Sn has 3 F at 2.08 Å [SnF₃ trigonal pyramid]. Cl has 2 Na at 2.80 Å (180° apart). F has 1 Sn at 2.08 Å and 3 Na (1 at 2.27, 1 at 2.31 and 1 at 2.46 Å). The shortest Na–Sn distance is 3.29 Å, Na–Na 3.39 Å and Sn–Sn 3.90 Å.", "Formation energy: −2.341 eV per atom, from bcc Na (space group Im-3m), white Sn (space group I4_1/amd; MS2 puts this form 43 meV per atom lower than grey Sn), Cl₂ molecules and F₂ molecules.", "Magnetism: no moments survive from a start with parallel spins.", "Band gap (MS2): 3.39 eV, indirect, from the zone-boundary point k = (0, 0.5, 1) to a point near k = (0.32, 0.34, 1). The least direct gap is 3.61 eV, at a point near k = (0.25, 0.37, 1). Here k is in the reciprocal axes of the conventional cell."]}, "run_times": {"this_calculation": ["The learned potential PET-MAD, first guess at the structure, which DFT may not use (24 atoms): 10 s on 4 vCPUs (Intel Xeon).", "VASP, MS2 single point (24 atoms, 16 k-points, spin-polarised, light settings): 8.8 min on 4 vCPUs (AMD EPYC).", "VASP, MS2 single point (24 atoms, 64 k-points): 5.2 min on 16 vCPUs (AMD EPYC).", "The learned potential PET-OMat, finite-difference Hessian to precondition DFT's relaxation (24 atoms): 9 s on 4 vCPUs (Intel Xeon).", "VASP, MS2 relaxation (24 atoms, 16 k-points, 3 steps): 8.9 min on 16 vCPUs (AMD EPYC).", "VASP, MS2 single point with band energies (24 atoms, 32 k-points, bands at 128 k-points): 39 min on 16 vCPUs (AMD EPYC).", "Together these used 15 vCPU-hours."]}}